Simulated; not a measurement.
{"material": "amorphous Si₀.₇Nb₀.₃O₂.₁₅ on 4H-SiC", "family": "amorphous insulators on GaN and silicon carbide", "design": {"channel": "4H-SiC", "host": "Si", "guest": "Nb", "share": 0.3, "nitrogen": 0}, "what": "band alignment of amorphous Si₀.₇Nb₀.₃O₂.₁₅ on 4H-SiC(0001)", "method": "The line-up is the mean of 10 stacks in r²SCAN, and the insulator's edges are the median of 6 vibrating cells in dielectric-dependent PBE0. All were quenched with the learned potential PET-MAD. The channel's edges are HSE06's, with spin–orbit coupling. The code is our DFT code, but for the channel's lattice and spin–orbit shift and the permittivity, which are VASP's. The interfaces are abrupt, with no interlayer. A stack has a gap if r²SCAN gives it over 0.3 eV at its one k-point. The others are averaged in, and the barriers are unsound if they are the majority. The optical permittivity is from r²SCAN in VASP.", "check_against_measurements": {"summary": "Barriers for holes were compared with 18 photoemission values from three groups, mostly of simple oxides on GaN. A change of insulator within one group's values was 0.63 eV off, against 1.03 eV for predicting no change, but among the metal oxides alone it was hardly better than predicting no change. Barriers for electrons failed the same check (1.6 eV off, no better than no change), and oxynitrides, the interface's own dipole and the other properties are unchecked.", "properties": {"barrier for holes": {"bar": "missed, with an error in a change of 0.63 eV, where 0.5 was allowed and predicting no change gives 1.03", "least_change_taken_as_resolved": "0.65 eV"}}, "failed": {"barrier for electrons": "an error in a change of 1.63 eV, against a bar of 0.50 and 1.60 for predicting no change"}}, "known_limit": "Against 12 measured cases on GaN and SiC, ten of this method's conduction edges were within about 0.8 eV, as often high as low. MgO's was about 3 eV too low, and that of an oxide of Al and Ti 1.5 eV too high. So a change in the barrier for electrons between insulators was no better than predicting none.", "caveats": ["By our own rule, a cell is partly crystallised if its cations' strongest Bragg peak is over half a perfect crystal's. Glassy ones have 0.15 to 0.4 of it, and some lie between.", "The hybrid's gaps of these glasses can miss those of real films by about 2 eV either way. Silica's is 9.9 eV against a measured 8.9 (Afanas'ev and Stesmans, 2000), and MgO's barriers on GaN are 2.3 eV for holes and 0.1 for electrons, against a measured 1.2 and 2.8 (Supardan and colleagues, 2019)."], "against_photoemission": "This very pair wasn't compared. In the check's SiO₂ on 4H-SiC, the insulator's conduction edge over the channel's valence edge is 0.13 eV above one group's measured value, and the barrier for holes is 0.88 eV above one group's measured value. This design may miss by another amount.", "percent_of_stacks_with_a_gap": 100.0, "channel_gap_ev": 3.137, "values": {"electron_barrier_ev": 1.099, "hole_barrier_ev": 3.323, "insulator_gap_ev": 7.559, "density_g_cm3": 2.49, "optical_permittivity": 2.463}, "standard_errors_of_sampling": {"electron_barrier_ev": 0.194, "hole_barrier_ev": 0.167, "insulator_gap_ev": 0.177, "density_g_cm3": 0.055, "optical_permittivity": 0.041}, "partly_crystallised_but_counted_with_the_rest": {"stacks": "0 of 10", "cells_of_the_glass": "0 of 6"}, "definitions": "The barrier for holes is the channel's valence edge less the insulator's, and that for electrons is the insulator's conduction edge less the channel's. By our own rule, the glass's valence edge passes over one filled level for every 20 anions, which in oxides usually puts it 0.2 to 0.7 eV under the highest, and with nitrogen can put it further. Its conduction edge passes over up to as many empty levels that are spread over fewer than ten atoms.", "run_times": ["r²SCAN and HSE06 on the channel's crystal in our DFT code (8 atoms): 8 s on 16 vCPUs (Intel Xeon).", "melt, quench and vibrations of the glass with PET-MAD, 6 runs (107 atoms): 1,964 to 2,079 s each on 4 vCPUs (AMD EPYC).", "r²SCAN relaxation of the glass in our DFT code, 6 runs (107 atoms): 195 to 845 s each on 16 vCPUs (AMD EPYC).", "levels of the glass in our DFT code, once with HSE06 and twice with dielectric-dependent PBE0, 6 runs (107 atoms): 280 to 565 s each on 16 vCPUs (AMD EPYC, Intel Xeon).", "melt and quench of the insulator on the channel with PET-MAD, 10 runs (284 atoms): 806 to 1,575 s each on 16 vCPUs (AMD EPYC, Intel Xeon).", "r²SCAN relaxation of the stack in our DFT code, 10 runs (380 atoms): 199 to 353 s each on 16 vCPUs (AMD EPYC, Intel Xeon)."]}